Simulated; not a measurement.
{"formula": "La6BiSe4", "space_group": "Cmcm", "property": "magnetic ground state among collinear orders", "method": {"name": "r²SCAN+rVV10", "program": "dft", "known_error": "On metals with no moment on V to Ni or in an f shell in our tests, it told rightly whether a magnet has a net moment or is an antiferromagnet in 4 of 7, gave moments to 7 of 18 that have no magnetic order, and made weak magnets' moments several times too large. Its competing phases and elements may have used any of our builds. Put on one zero, their energies agreed within 0.13 meV per atom in nine of ten, but about one magnetic run in fifty ended in another state."}, "notes": ["The moments are spins alone, and a site's is that within a sphere whose radius is about 0.4 of its atom's shortest bond.", "A label such as La3 counts that element's sites, in the structure's order.", "The values with spin–orbit coupling rest on a further run, with no atom moved and the spins started along c. All the others leave it out."], "caution": "Some of these results are doubtful; see the notes after them.", "values": {"magnetic_order": "antiferromagnetic", "kind_of_order_is_decided_in_this_method": true, "net_moment_μB_per_formula_unit": 0.0, "site_moments_μB": {"La3": [0.09, -0.09], "La4": [0.16, -0.16], "Bi": [0.04, -0.04]}, "with_spin_orbit": {"sizes_of_spin_moments_μB": {"La": {"from": 0.0, "to": 0.16}}}, "without_it_on_the_same_k_points": {"sizes_of_spin_moments_μB": {"La": {"from": 0.0, "to": 0.16}}}, "list_of_orders": [{"order": "the ground state's order (spins opposed in all of the La4–La4 pairs at 7.18 Å)", "energy_meV_per_magnetic_atom": -3.4}, {"order": "spins opposed in all of the La2–La4 pairs at 4.56 Å and none of the La4–La4 pairs at 7.18 Å", "energy_meV_per_magnetic_atom": -0.8}, {"order": "parallel spins", "energy_meV_per_magnetic_atom": 0}]}, "structure": {"cell": {"a": 4.357, "b": 14.106, "c": 21.856}, "sites": [["La", "4a", 0, 0, 0], ["La", "4c", 0, 0.1615, 0.25], ["La", "8f", 0, 0.2677, 0.5914], ["La", "8f", 0, 0.4534, 0.1613], ["Bi", "4c", 0, 0.8336, 0.25], ["Se", "8f", 0, 0.0908, 0.123], ["Se", "8f", 0, 0.3597, 0.0367]], "relaxed_in": "r²SCAN+rVV10", "starting_structure": "a calculated one from the Alexandria database"}, "ground_state": {"method": "r²SCAN+rVV10", "program": "dft", "energy_above_hull_meV_per_atom": 48}, "notes_on_the_results": {"notes": ["By their coarse meshes of k-points, the list's energies can be several meV off.", "Spins are parallel out to 4.10 Å, and opposed in all of the La3–La4 pairs at 4.22 Å and in none of the La3–La3 pairs at 4.36 Å. The spins form (010) layers 1.3 to 2.9 Å apart, three up and three down. The pairs that Se bridges at over 140° are La–Se–La at 6.07 Å (177°), all opposed; and La–Se–La at 6.11 Å (179°), all parallel. DFT often gives a metal weak moments that the real one lacks, so this one's may not be real.", "This is the lowest state found from 20 collinear starts. The list's distances and energies, per magnetic atom, are from rougher runs with fewer k-points, on the structure relaxed from parallel spins. With the two compared states relaxed and with the full k-points, this state lies 4.6 meV per magnetic atom below parallel spins. The list leaves out further states, from +6.7 up. The atoms that count as magnetic here are 2/3 of the La."]}}